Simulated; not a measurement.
{"reaction": "Ga(CH2tBu)Cl2 → GaCl2 + CH2tBu", "what": "Loss of CH2tBu from dichloro(neopentyl)gallium as a radical, in the gas", "ligands": {"CH2tBu": "neopentyl"}, "about": "Each species is calculated as one uncharged molecule in vacuum, in its lowest form found, whatever its form in a real solid, liquid or vapour. Molecules are chosen to fill series, and some have never been made.", "series": ["Loss of CH2tBu from M(CH2tBu)Cl2 as a radical, in the gas", "Loss of X from GaCl2X as a radical, in the gas"], "method": {"program": "The DFT code, in Gaussian basis sets, with all electrons and scalar relativity (X2C).", "structures": "Shapes, conformers and spins were searched with the learned potential OrbMol-v2. The lowest few of each spin were then relaxed in PBE0-D3(BJ), which also gave the harmonic vibrations. That used x2c-TZVPPall on C and H, and the energies' basis on other atoms.", "energies": "Single points on those structures, each with a search for lower electronic states, in x2c-TZVPPall (quadruple zeta from K on) with added diffuse functions, and with no counterpoise correction. Open shells are unrestricted, and so is a singlet where that lowers it. Each species has the spin that is lowest in ωB97M-V, which is the main method. ωB97M(2) is a double hybrid.", "CCSD(T)": "On restricted Hartree–Fock orbitals, in x2c-TZVPPall, plus MP2's change on going to x2c-QZVPPall with added diffuse functions. Hf to Hg instead have cc-pwCVTZ-PP and cc-pwCVQZ-PP, with core potentials. The valence is correlated, with any shells just under it, and the rest is frozen. It isn't extrapolated to a complete basis.", "thermal_terms": "An ideal gas at 1 bar, of rigid rotors with PBE0-D3(BJ)'s unscaled harmonic vibrations. The entropy of modes under about 100 cm⁻¹ is damped by Grimme's formula. Only one conformer counts, so entropies and free energies of floppy molecules are rough. All the methods share these terms, and the spin–orbit shift.", "charges_and_bond_orders": "Intrinsic charges and spin populations come from the DFT code's own form of intrinsic atomic orbitals, and bond orders are Wiberg–Mayer indices in similar orbitals.", "spin_orbit_coupling": "Only degenerate radicals' first-order lowering is counted, from their PBE0 orbitals, or for a free atom from the DFT code's built-in PBE atom."}, "check_against_measurements": "This reaction counts as unchecked, as the check had too few cases like it. On 36 measured main-group bond enthalpies (nearly all to H, halogens or alkyls, and none of them to Ga or In), ωB97M-V is off by a mean of 10 kJ/mol (3.1%), and passes the marks that were set beforehand.", "check_of_the_search": "Of 139 random reactions that were searched again, with 2.5 times the effort and other random starts, 0 of 263 species and 2 of 32 saddles came out over 4 kJ/mol lower. The largest fall in a barrier was 41 kJ/mol (13%). The reaction enthalpies moved by a mean of 0.1 kJ/mol (0.04%). That leaves out 1 whose repeat hadn't ended.", "products_less_reactants": {"enthalpy_at_298_K_kJ_per_mol": {"ωB97M-V": 308.2, "PBE0-D3(BJ)": 296.6, "r²SCAN-D4": 281.8, "ωB97M(2)": 314.9, "CCSD(T)": 315.6}, "agreement": "The 5 values agree on its sign. They span 34 kJ/mol, or 11% of ωB97M-V's.", "its_parts_kJ_per_mol": {"ωB97M-V electronic energy": 320.4, "spin–orbit shift": 0.0, "PBE0-D3(BJ) zero-point energy": -14.2, "heating to 298 K": 2.0}, "PBE0-D3(BJ)_entropy_at_298_K_J_per_mol_K": 196, "ωB97M-V_Gibbs_energy_at_1_bar_kJ_per_mol": {"298 K": 250, "500 K": 208, "700 K": 167}, "D3(BJ)_dispersion's_part_of_PBE0's_value_kJ_per_mol": 14.2}, "the_broken_bond_in_PBE0-D3(BJ)": {"ligand": "CH2tBu", "distances_Å": {"Ga–C": 1.945}, "bond_order": 0.89, "relaxed_force_constant_N_per_m": 233, "ligand's_intrinsic_charge_e": -0.18, "ligand's_Bader_charge_e": -0.26, "electronic_energy_to_part_the_unrelaxed_fragments_kJ_per_mol": 340, "their_relaxation_afterwards_kJ_per_mol": {"the rest": -3, "the ligand": -30}}, "ceilings_on_the_rate": {"method": "A rough ceiling, as no path was searched: the equilibrium constant, times the rate at which the two products would rejoin if every collision of hard spheres 5 Å across did so, and at most kT/h. A barrier to rejoining, a change of spin or the need to line up makes the real rate lower, perhaps by powers of ten. It's the forward rate alone, in the high-pressure limit, so a small molecule at a reactor's pressure can be far slower, and a surface far faster. The rates aren't checked against measurements, and an error of 10 kJ/mol changes one 8-fold at 300 °C. The methods share their entropies, whose error can be tenfold too, and isn't in the spread.", "200 °C": {"log10_of_the_rate_per_s": {"ωB97M-V": -13.9, "PBE0-D3(BJ)": -12.6, "r²SCAN-D4": -10.9, "ωB97M(2)": -14.6, "CCSD(T)": -14.7}, "spread_across_methods_in_powers_of_ten": 3.7, "in_ωB97M-V": {"set_by": "the products' parting", "ΔH_kJ_per_mol": 308, "log10_of_the_prefactor_of_exp(−ΔH/RT)_per_s": 20.1}}, "300 °C": {"log10_of_the_rate_per_s": {"ωB97M-V": -7.9, "PBE0-D3(BJ)": -6.8, "r²SCAN-D4": -5.5, "ωB97M(2)": -8.5, "CCSD(T)": -8.6}, "spread_across_methods_in_powers_of_ten": 3.1, "in_ωB97M-V": {"set_by": "the products' parting", "ΔH_kJ_per_mol": 307, "log10_of_the_prefactor_of_exp(−ΔH/RT)_per_s": 20.1}}, "400 °C": {"log10_of_the_rate_per_s": {"ωB97M-V": -3.7, "PBE0-D3(BJ)": -2.8, "r²SCAN-D4": -1.6, "ωB97M(2)": -4.2, "CCSD(T)": -4.3}, "spread_across_methods_in_powers_of_ten": 2.6, "in_ωB97M-V": {"set_by": "the products' parting", "ΔH_kJ_per_mol": 306, "log10_of_the_prefactor_of_exp(−ΔH/RT)_per_s": 20.0}}}, "species": [{"species": "Ga(CH2tBu)Cl2", "name": "dichloro(neopentyl)gallium", "formula": "C5H11Cl2Ga", "spin": "singlet", "starts_relaxed": {"by the learned potential": 32, "by DFT, until clearly higher": 3}, "in_PBE0-D3(BJ)": {"bonds_to_the_centre": [{"ligand": "CH2tBu", "count": 1, "distances_Å": {"Ga–C": 1.945}, "bond_order": 0.89, "relaxed_force_constant_N_per_m": 233, "ligand's_intrinsic_charge_e": -0.18}, {"ligand": "Cl", "count": 2, "distances_Å": {"Ga–Cl": 2.136}, "bond_order": 0.96, "relaxed_force_constant_N_per_m": 231, "ligand's_intrinsic_charge_e": -0.32}], "angles_degrees": {"C–Ga–Cl": [119, 129], "Cl–Ga–Cl": [112]}, "centre's_charge_e": {"intrinsic": 0.82, "Bader": 1.46}, "dipole_moment_D": 3.44, "highest_filled_level_eV": -8.32, "orbital_gap_eV": 7.21, "zero_point_energy_kJ_per_mol": 398.9, "entropy_at_298_K_J_per_mol_K": 446, "strongest_harmonic_infrared_bands_[cm⁻¹,km/mol]": [[402, 40], [420, 99], [3036, 67], [3116, 70], [3121, 65]], "atoms_Å": "Ga 0.000 0.000 0.000; C 3.507 -1.097 -2.255; C 2.474 -0.131 -1.675; C 3.177 0.864 -0.757; C 1.785 0.612 -2.816; C 1.451 -0.948 -0.883; H 4.020 -1.646 -1.462; H 3.035 -1.825 -2.918; H 4.260 -0.555 -2.832; H 3.665 0.352 0.076; H 2.476 1.596 -0.348; H 3.945 1.417 -1.304; H 1.265 -0.084 -3.479; H 1.059 1.337 -2.440; H 2.516 1.159 -3.415; H 1.938 -1.519 -0.085; H 0.958 -1.687 -1.523; Cl -0.423 2.094 -0.011; Cl -1.416 -1.099 1.165"}}, {"species": "GaCl2", "name": "gallium dichloride", "formula": "Cl2Ga", "spin": "doublet", "⟨S²⟩_in_ωB97M-V": 0.754, "starts_relaxed": {"by the learned potential": 8, "by DFT, until clearly higher": 3}, "in_PBE0-D3(BJ)": {"bonds_to_the_centre": [{"ligand": "Cl", "count": 2, "distances_Å": {"Ga–Cl": 2.154}, "bond_order": 1.04, "relaxed_force_constant_N_per_m": 208, "ligand's_intrinsic_charge_e": -0.29}], "angles_degrees": {"Cl–Ga–Cl": [119]}, "centre's_charge_e": {"intrinsic": 0.58, "Bader": 1.1}, "centre's_intrinsic_spin_population": 0.69, "dipole_moment_D": 1.74, "highest_filled_level_eV": -7.15, "orbital_gap_eV": 2.98, "zero_point_energy_kJ_per_mol": 5.3, "entropy_at_298_K_J_per_mol_K": 302, "strongest_harmonic_infrared_bands_[cm⁻¹,km/mol]": [[113, 4], [363, 22], [412, 102]], "atoms_Å": "Ga 0.000 0.000 0.000; Cl -2.016 -0.518 0.554; Cl 1.107 -1.304 -1.309"}}, {"species": "CH2tBu", "name": "neopentyl radical", "formula": "C5H11", "smiles": "[CH2]C(C)(C)C", "spin": "doublet", "⟨S²⟩_in_ωB97M-V": 0.753}], "run_times": ["search over shapes, conformers and spins, with the learned potential OrbMol-v2, 3 runs (3 to 19 atoms): 12 to 121 s each on 4 vCPUs (AMD EPYC, Intel Xeon).", "PBE0-D3(BJ) relaxations and vibrations, in the DFT code (19 atoms): 273 s on 8 vCPUs (AMD EPYC).", "single points in four functionals, with PBE0's charges and bond orders, in the DFT code (19 atoms): 147 s on 8 vCPUs (AMD EPYC).", "PBE0-D3(BJ) relaxations and vibrations, in the DFT code, 2 runs (3 to 16 atoms): 71 to 80 s each on 4 vCPUs (AMD EPYC).", "single points in four functionals, with PBE0's charges and bond orders, in the DFT code, 2 runs (3 to 16 atoms): 21 to 75 s each on 4 vCPUs (AMD EPYC).", "CCSD(T) in a triple-zeta basis, and MP2 in a quadruple-zeta one, in the DFT code (19 atoms): 303 s on 32 vCPUs (AMD EPYC).", "CCSD(T) in a triple-zeta basis, and MP2 in a quadruple-zeta one, in the DFT code (3 atoms): 15 s on 4 vCPUs (AMD EPYC).", "CCSD(T) in a triple-zeta basis, and MP2 in a quadruple-zeta one, in the DFT code (16 atoms): 175 s on 16 vCPUs (AMD EPYC).", "PBE0-D3(BJ) single points of the two unrelaxed fragments, in the DFT code (3 atoms): 10 s on 4 vCPUs (AMD EPYC)."]}